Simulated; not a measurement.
{"formula": "KIBr", "space_group": "I4/mmm", "property": "effective masses", "method": {"name": "r²SCAN+rVV10 without spin–orbit coupling or phonons, as the bare bands' conductivity masses, averaged over each edge's carriers at 300 K", "program": "The DFT code and BoltzTraP2 26.3.1", "known_error": "In our tests against HSE06 with spin–orbit coupling, r²SCAN's mean masses were 8% off for the electrons of 12 semiconductors and 13% off for the holes of nine, which were mostly too light."}, "notes": ["A carrier's mass is the harmonic mean over directions.", "The distance to the next band is the least at one k-point, among the states within 0.1 eV of the edge.", "Spin–orbit coupling on its heavy atoms can change the masses markedly.", "Coordinates of k are in the reciprocal axes of the conventional cell.", "The remaining notes are on the crystal's structure and ground state.", "The gap of a halide in r²SCAN+rVV10 is typically 25 to 35% too narrow, by our tests.", "With spin–orbit coupling a gap in r²SCAN+rVV10 is usually too narrow, so it needn't be nearer the real one than the gap without."], "structure": {"cell": {"a": 4.49, "c": 23.302}, "sites": [["K", "4e", 0, 0, 0.1623], ["I", "4e", 0, 0, 0.4399], ["Br", "4e", 0, 0, 0.3059]], "relaxed_in": "r²SCAN+rVV10", "starting_structure": "a calculated one, made by putting other elements into a structure from the Materials Project or the Crystallography Open Database and relaxing it with the learned potential PET-OMat"}, "values": {"electron_mass_mₑ": 0.75, "electron_masses_by_direction_mₑ": {"in the ab plane": 2.6, "along c": 0.31}, "electron_density_of_states_mass_mₑ": 1.1, "effective_density_of_conduction_states_at_300_K_per_cm3": 3e+19, "conduction_bottom_at": "zone-boundary point k = (0, 0, 1)", "distance_to_the_next_conduction_band_eV": 2.34, "hole_mass_mₑ": 1.8, "hole_masses_by_direction_mₑ": {"in the ab plane": 1.2, "along c": 18}, "hole_density_of_states_mass_mₑ": 6.1, "effective_density_of_valence_states_at_300_K_per_cm3": 3.8e+20, "valence_top_at": "zone-boundary point k = (0.5, 0, 0.5)", "distance_to_the_next_valence_band_eV": 0.0}, "ground_state": {"method": "r²SCAN+rVV10", "program": "dft", "energy_above_hull_meV_per_atom": 33, "magnetic_order": "none"}, "notes_on_the_results": {"notes": ["The remaining notes are on the crystal's structure and ground state.", "Another structure of this formula, one from Alexandria in space group C2/m, lies 9 meV per atom below the crystal."]}, "run_times": {"this_property": ["r²SCAN+rVV10 single point with band energies, 2 runs (6 atoms, 49 k-points): 7 s (bands at 1 k-point) and 13 s (bands at 30 k-points) on 4 vCPUs (Intel Xeon).", "r²SCAN+rVV10 single point with band energies, 5 runs (6 atoms, 49 k-points): from 4 s (bands at 131 k-points) to 23 s (bands at 320 k-points) on 16 vCPUs (Intel Xeon), summing to 62 s.", "BoltzTraP2, band interpolation and Boltzmann transport (6 atoms, 4 bands, 520 irreducible k-points): 20 s on 4 vCPUs (AMD EPYC).", "Together these used 19 vCPU-minutes."]}}